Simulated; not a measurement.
{"material": "amorphous Zr₀.₈Hf₀.₂O₂ on monolayer MoTe₂", "family": "amorphous insulators on monolayer channels", "design": {"channel": "MoTe2", "host": "Zr", "guest": "Hf", "share": 0.2, "nitrogen": 0}, "what": "one periodic stack of amorphous Zr₀.₈Hf₀.₂O₂ and monolayer MoTe₂, with two interfaces", "formula": "Hf9Mo12Zr36H8O94Te24", "method": "A stack is periodic, with one perfect trigonal prismatic sheet of 12 formula units between the two faces of a film of the insulator. The film was melted and quenched alone by the learned potential PET-MAD, with every mass set to 25 u, and four hydrogens on each face, which extra anions balance (two H₂O in an oxide). Restraints kept it within 21 Å, the anions apart, and each hydrogen on an anion near its face. That potential, with D3's dispersion, laid the sheet on the film and set the stack's height. Then r²SCAN+rVV10 relaxed its atoms for up to about eight steps at Γ, and r²SCAN at one other k-point lined up the sheet and the film's middle by the potentials at their atoms. The insulator's edges are medians over 6 cells of the glass alone, which PET-MAD quenched and r²SCAN relaxed. They are from PBE0 with 1/ε∞ of exact exchange, in one snapshot of PET-MAD's zero-point and 300 K vibrations. The sheet is cut from the 2H crystal, as r²SCAN+rVV10 relaxes that. Its edges are the free sheet's in HSE06, each moved as spin–orbit coupling moves r²SCAN's. The code is our DFT code, but for the crystal, the spin–orbit shifts and the glass's ε∞, which are VASP's.", "check_against_measurements": {"summary": "This method failed its check, against 20 barriers for holes by photoemission on MoS₂ and WS₂ of one or more layers. A change of insulator was 1.31 eV off (root mean square), where 0.5 was allowed and predicting no change gives 1.28. The values were 1.0 eV off, and the worst, one each of TiO₂ and ZnO, 2.5 eV. Three changes of channel on silica were 0.95 eV off, against 0.57. Six conduction edges by internal photoemission were from 0.4 eV too low to 1.4 eV too high. These figures are from before hydrogen was tethered to the anions in the melt. The channel's gap, which the barrier for electrons subtracts, is unchecked, as are the density, the permittivity and the bonds.", "properties": {}}, "caveats": ["The barriers rest on the dipoles of the film's faces, which the potential and the assumed amount of hydrogen set, and the standard errors leave that out. The potential feels no long-range field, and nothing keeps a film unpolarised. So a stack's barriers are for the film's middle, between faces whose own can differ by 2 eV. An insulator that is grown on a sheet may meet it quite differently, and its screening of the sheet's gap isn't included.", "A stack has a gap if r²SCAN gives it over 0.3 eV at its one k-point. The others are averaged in, and the mean is unsound if they are the majority.", "By our own rule, a cell is partly crystallised if its cations' strongest Bragg peak is over half a perfect crystal's. Glassy ones have 0.15 to 0.4 of it, and some lie between.", "The hybrid's gaps of these glasses can miss those of real films by about 2 eV either way. Silica's is 9.9 eV against a measured 8.9 (Afanas'ev and Stesmans, 2000).", "The quick quench leaves defects in some films, such as molecules of water, or silicon with under four anions."], "this_stack": {"electron_barrier_ev": 0.991, "hole_barrier_ev": 3.159, "r2scan_gap_at_one_k_point_ev": 1.523}, "mean_of_all_stacks": {"electron_barrier_ev": 1.319, "hole_barrier_ev": 2.832, "percent_with_a_gap": 100.0}, "partly_crystallised": false, "strongest_bragg_peak_of_the_cations": 0.249, "closest_pair_across_without_hydrogen": {"atoms": "Te–O", "angstrom": 3.06}, "hydrogens_on_no_anion": 0, "quench_ps": 14.4, "structure_from_learned_potential": {"lattice_angstrom": [[12.271, 0.0, 0.0], [-6.135, 10.627, 0.0], [0.0, 0.0, 26.039]], "sites_fractional": [["Mo", 0.1658, 0.6734, 0.073], ["Te", 0.8315, 0.3411, 0.003], ["Te", 0.8318, 0.3399, 0.1415], ["Mo", 0.3316, 0.0063, 0.0735], ["Te", 0.999, 0.6743, 0.0048], ["Te", 0.9987, 0.673, 0.1421], ["Mo", 0.1659, 0.174, 0.0729], ["Te", 0.8323, 0.8396, 0.0038], ["Te", 0.8303, 0.8405, 0.1421], ["Mo", 0.3329, 0.5068, 0.0724], ["Te", 0.9997, 0.1741, 0.0035], ["Te", 0.9984, 0.1739, 0.1413], ["Mo", 0.4991, 0.8404, 0.0726], ["Te", 0.1654, 0.5068, 0.0037], ["Te", 0.1657, 0.5062, 0.1413], ["Mo", 0.498, 0.3387, 0.0727], ["Te", 0.1651, 0.0062, 0.0045], ["Te", 0.1652, 0.0074, 0.1425], ["Mo", 0.6648, 0.674, 0.0726], ["Te", 0.3324, 0.3392, 0.0035], ["Te", 0.3327, 0.3407, 0.1417], ["Mo", 0.833, 0.0073, 0.0721], ["Te", 0.4988, 0.6737, 0.0035], ["Te", 0.4983, 0.6738, 0.1417], ["Mo", 0.6658, 0.1748, 0.072], ["Te", 0.3319, 0.8402, 0.0041], ["Te", 0.3322, 0.8395, 0.1419], ["Mo", 0.8313, 0.5065, 0.073], ["Te", 0.4964, 0.1708, 0.0039], ["Te", 0.4997, 0.1733, 0.1418], ["Mo", 0.9982, 0.8405, 0.0737], ["Te", 0.6642, 0.5059, 0.0039], ["Te", 0.6637, 0.5069, 0.1412], ["Mo", 0.998, 0.3403, 0.0723], ["Te", 0.6656, 0.0071, 0.0035], ["Te", 0.6676, 0.009, 0.1404], ["Zr", 0.7664, 0.5786, 0.4396], ["Hf", 0.4395, 0.6759, 0.5745], ["O", 0.0528, 0.6656, 0.3064], ["O", 0.5738, 0.4494, 0.443], ["O", 0.8392, 0.188, 0.4206], ["O", 0.7213, 0.1564, 0.5287], ["O", 0.2053, 0.2384, 0.5768], ["O", 0.8062, 0.031, 0.6867], ["O", 0.9566, 0.833, 0.3153], ["O", 0.5327, 0.8594, 0.234], ["Zr", 0.3391, 0.6317, 0.3811], ["O", 0.2364, 0.387, 0.7895], ["O", 0.4156, 0.825, 0.3706], ["O", 0.5325, 0.1436, 0.6982], ["O", 0.8263, 0.5377, 0.3751], ["O", 0.2695, 0.6484, 0.7165], ["O", 0.3438, 0.3966, 0.4941], ["O", 0.5831, 0.3052, 0.8976], ["O", 0.5882, 0.2795, 0.6051], ["Zr", 0.8536, 0.6844, 0.5522], ["O", 0.7485, 0.4082, 0.6812], ["O", 0.2322, 0.854, 0.7418], ["O", 0.4695, 0.1089, 0.8088], ["Zr", 0.9472, 0.1005, 0.4403], ["Zr", 0.8482, 0.3054, 0.478], ["O", 0.0404, 0.0122, 0.6603], ["O", 0.8014, 0.4115, 0.7821], ["O", 0.8033, 0.2568, 0.6422], ["O", 0.4593, 0.3313, 0.7484], ["O", 0.693, 0.8157, 0.324], ["O", 0.5458, 0.9044, 0.4734], ["O", 0.9692, 0.4726, 0.444], ["Zr", 0.4989, 0.2797, 0.8307], ["O", 0.3895, 0.2129, 0.4038], ["O", 0.2222, 0.0033, 0.3057], ["Zr", 0.2521, 0.2146, 0.764], ["O", 0.2799, 0.0795, 0.7291], ["O", 0.8036, 0.7748, 0.6028], ["Zr", 0.5537, 0.9833, 0.5456], ["O", 0.039, 0.8502, 0.5586], ["O", 0.2706, 0.5285, 0.6056], ["Hf", 0.5383, 0.4897, 0.5188], ["O", 0.759, 0.6404, 0.7568], ["O", 0.6677, 0.0229, 0.6127], ["O", 0.9623, 0.0646, 0.369], ["O", 0.2196, 0.8394, 0.4889], ["O", 0.2012, 0.283, 0.6961], ["O", 0.049, 0.3179, 0.5934], ["O", 0.3765, 0.7976, 0.5617], ["Zr", 0.5629, 0.5394, 0.7551], ["Zr", 0.9956, 0.1277, 0.7018], ["O", 0.6095, 0.514, 0.6824], ["O", 0.4252, 0.0149, 0.5893], ["O", 0.722, 0.4878, 0.5355], ["O", 0.1085, 0.6595, 0.5549], ["O", 0.8446, 0.5614, 0.8865], ["O", 0.0245, 0.0274, 0.5001], ["O", 0.8506, 0.5921, 0.6167], ["Hf", 0.3939, 0.1593, 0.5759], ["Zr", 0.5544, 0.3191, 0.6809], ["O", 0.158, 0.5173, 0.3637], ["Zr", 0.6316, 0.7926, 0.4735], ["Zr", 0.1005, 0.8349, 0.3516], ["Zr", 0.0814, 0.0427, 0.5778], ["O", 0.903, 0.0441, 0.5904], ["Zr", 0.3877, 0.8983, 0.4375], ["O", 0.2966, 0.696, 0.4489], ["O", 0.2786, 0.9459, 0.3902], ["O", 0.0591, 0.4996, 0.7563], ["O", 0.0214, 0.8895, 0.4093], ["O", 0.609, 0.4747, 0.8202], ["O", 0.5127, 0.9225, 0.7225], ["O", 0.0629, 0.1019, 0.7649], ["Zr", 0.8786, 0.3674, 0.7201], ["Zr", 0.4103, 0.0796, 0.3379], ["O", 0.1872, 0.7972, 0.6474], ["O", 0.2267, 0.0166, 0.6178], ["Zr", 0.1463, 0.9292, 0.6849], ["Zr", 0.1542, 0.3279, 0.5182], ["O", 0.8003, 0.9205, 0.4403], ["Zr", 0.3274, 0.3928, 0.634], ["O", 0.454, 0.9835, 0.2956], ["Zr", 0.1059, 0.6712, 0.7174], ["Zr", 0.0006, 0.5221, 0.3641], ["Zr", 0.7968, 0.6773, 0.6776], ["O", 0.4772, 0.5087, 0.5903], ["O", 0.3818, 0.4789, 0.3776], ["O", 0.7685, 0.1939, 0.7436], ["O", 0.3221, 0.234, 0.8348], ["O", 0.7288, 0.7893, 0.6904], ["O", 0.4844, 0.628, 0.5089], ["O", 0.5277, 0.6999, 0.4133], ["Zr", 0.7133, 0.1859, 0.3657], ["O", 0.45, 0.6724, 0.3154], ["Zr", 0.546, 0.8756, 0.3101], ["Zr", 0.7159, 0.4323, 0.3155], ["O", 0.1446, 0.2553, 0.4425], ["Zr", 0.1226, 0.636, 0.4763], ["O", 0.3743, 0.5138, 0.6975], ["O", 0.7425, 0.6967, 0.3963], ["O", 0.4654, 0.0612, 0.4936], ["Zr", 0.331, 0.3363, 0.4226], ["O", 0.9396, 0.6945, 0.4813], ["O", 0.8992, 0.3932, 0.5548], ["Zr", 0.0918, 0.905, 0.4799], ["O", 0.0111, 0.3024, 0.7067], ["O", 0.7085, 0.6711, 0.5018], ["Zr", 0.4583, 0.7277, 0.7129], ["O", 0.6073, 0.5065, 0.3149], ["O", 0.6951, 0.0437, 0.3295], ["O", 0.2396, 0.049, 0.5262], ["O", 0.0066, 0.67, 0.7896], ["Zr", 0.0903, 0.5019, 0.5914], ["O", 0.7038, 0.3056, 0.4399], ["O", 0.0241, 0.5215, 0.6606], ["Hf", 0.5192, 0.2211, 0.4542], ["O", 0.5255, 0.0837, 0.3991], ["Zr", 0.8612, 0.1851, 0.5822], ["Hf", 0.8608, 0.8787, 0.3624], ["O", 0.8464, 0.3576, 0.3355], ["O", 0.9578, 0.2228, 0.5052], ["O", 0.1488, 0.4873, 0.5123], ["O", 0.8148, 0.5023, 0.2508], ["Zr", 0.4069, 0.01, 0.7475], ["O", 0.4738, 0.2874, 0.5185], ["O", 0.5194, 0.6718, 0.7707], ["O", 0.5906, 0.2471, 0.3257], ["Hf", 0.6702, 0.0875, 0.6876], ["Zr", 0.7329, 0.8861, 0.6267], ["O", 0.09, 0.6958, 0.4027], ["Zr", 0.8105, 0.5562, 0.8119], ["O", 0.9874, 0.7571, 0.6985], ["O", 0.5285, 0.7552, 0.6418], ["Hf", 0.7701, 0.4049, 0.6008], ["O", 0.3941, 0.2701, 0.6379], ["Hf", 0.1837, 0.4486, 0.7272], ["Hf", 0.5779, 0.6345, 0.3492], ["O", 0.6251, 0.8437, 0.5532], ["Zr", 0.238, 0.8579, 0.5753], ["H", 0.49, 0.9034, 0.2233], ["H", 0.1866, 0.0143, 0.2746], ["H", 0.7945, 0.5555, 0.2305], ["H", 0.995, 0.6444, 0.2778], ["H", 0.231, 0.3991, 0.8256], ["H", 0.8855, 0.6111, 0.9163], ["H", 0.6595, 0.3821, 0.906], ["H", 0.0481, 0.6464, 0.8151]]}, "structure_after_r2scan": {"lattice_angstrom": [[12.271, 0.0, 0.0], [-6.135, 10.627, 0.0], [0.0, 0.0, 26.039]], "sites_fractional": [["Mo", 0.1544, 0.6875, 0.0735], ["Te", 0.8189, 0.3541, 0.0026], ["Te", 0.819, 0.3524, 0.142], ["Mo", 0.3178, 0.0179, 0.0744], ["Te", 0.987, 0.6885, 0.0057], ["Te", 0.986, 0.687, 0.1419], ["Mo", 0.1536, 0.1884, 0.0729], ["Te", 0.8197, 0.8535, 0.0031], ["Te", 0.8172, 0.8539, 0.1427], ["Mo", 0.3192, 0.5184, 0.072], ["Te", 0.9868, 0.1873, 0.0034], ["Te", 0.9856, 0.1873, 0.1415], ["Mo", 0.4857, 0.8532, 0.073], ["Te", 0.1524, 0.5207, 0.0037], ["Te", 0.1526, 0.5186, 0.1416], ["Mo", 0.4833, 0.3517, 0.0729], ["Te", 0.1524, 0.0197, 0.0048], ["Te", 0.1514, 0.0209, 0.1427], ["Mo", 0.6532, 0.6884, 0.0724], ["Te", 0.3191, 0.3524, 0.0028], ["Te", 0.319, 0.354, 0.1423], ["Mo", 0.8206, 0.02, 0.0722], ["Te", 0.486, 0.6871, 0.0034], ["Te", 0.4849, 0.6846, 0.1413], ["Mo", 0.653, 0.1892, 0.0719], ["Te", 0.3194, 0.8539, 0.0042], ["Te", 0.32, 0.8524, 0.1429], ["Mo", 0.8192, 0.5185, 0.0731], ["Te", 0.4812, 0.1831, 0.0045], ["Te", 0.4865, 0.187, 0.1423], ["Mo", 0.984, 0.8544, 0.0737], ["Te", 0.6518, 0.5193, 0.0044], ["Te", 0.6515, 0.5203, 0.1411], ["Mo", 0.9844, 0.3532, 0.0722], ["Te", 0.6526, 0.0205, 0.0036], ["Te", 0.6554, 0.024, 0.1402], ["Zr", 0.7688, 0.5677, 0.4408], ["Hf", 0.443, 0.6738, 0.5743], ["O", 0.0554, 0.6597, 0.3064], ["O", 0.5725, 0.445, 0.4434], ["O", 0.8426, 0.1868, 0.4207], ["O", 0.7241, 0.1563, 0.5296], ["O", 0.2091, 0.2341, 0.577], ["O", 0.809, 0.0274, 0.6865], ["O", 0.9582, 0.826, 0.3158], ["O", 0.5398, 0.8555, 0.2347], ["Zr", 0.3442, 0.6293, 0.3818], ["O", 0.2391, 0.3837, 0.7898], ["O", 0.4234, 0.823, 0.3719], ["O", 0.5345, 0.1395, 0.6969], ["O", 0.8279, 0.533, 0.375], ["O", 0.2721, 0.6449, 0.7165], ["O", 0.3453, 0.394, 0.4945], ["O", 0.5882, 0.3063, 0.8964], ["O", 0.5909, 0.2791, 0.6047], ["Zr", 0.8559, 0.6807, 0.5517], ["O", 0.7518, 0.4047, 0.6809], ["O", 0.2356, 0.8512, 0.7404], ["O", 0.4764, 0.1086, 0.8076], ["Zr", 0.9511, 0.0988, 0.4397], ["Zr", 0.8512, 0.3032, 0.4782], ["O", 0.0424, 0.0075, 0.6601], ["O", 0.8021, 0.4082, 0.7819], ["O", 0.8055, 0.2534, 0.642], ["O", 0.4636, 0.3289, 0.7483], ["O", 0.6977, 0.8114, 0.326], ["O", 0.5512, 0.9024, 0.4736], ["O", 0.9682, 0.472, 0.445], ["Zr", 0.5038, 0.2784, 0.8302], ["O", 0.392, 0.2091, 0.404], ["O", 0.2261, 0.9978, 0.3042], ["Zr", 0.2549, 0.2111, 0.7638], ["O", 0.283, 0.0767, 0.7286], ["O", 0.8083, 0.7726, 0.6028], ["Zr", 0.5573, 0.9812, 0.5454], ["O", 0.0416, 0.8468, 0.5588], ["O", 0.2739, 0.5254, 0.6047], ["Hf", 0.5391, 0.4864, 0.5186], ["O", 0.7625, 0.6373, 0.7558], ["O", 0.6714, 0.0198, 0.6123], ["O", 0.9628, 0.0591, 0.369], ["O", 0.2225, 0.8362, 0.4887], ["O", 0.2037, 0.2814, 0.6957], ["O", 0.0535, 0.3148, 0.5939], ["O", 0.3807, 0.796, 0.5615], ["Zr", 0.5665, 0.5386, 0.7547], ["Zr", 0.9985, 0.1248, 0.701], ["O", 0.6123, 0.5105, 0.682], ["O", 0.4295, 0.0137, 0.5891], ["O", 0.7289, 0.483, 0.5327], ["O", 0.1115, 0.656, 0.5543], ["O", 0.8506, 0.5612, 0.8855], ["O", 0.0318, 0.0266, 0.4998], ["O", 0.8496, 0.5863, 0.616], ["Hf", 0.3966, 0.1574, 0.5764], ["Zr", 0.5582, 0.3168, 0.6812], ["O", 0.1602, 0.5143, 0.3681], ["Zr", 0.6365, 0.7898, 0.4741], ["Zr", 0.1045, 0.8305, 0.3505], ["Zr", 0.0847, 0.0387, 0.5777], ["O", 0.9075, 0.0417, 0.5905], ["Zr", 0.3924, 0.8964, 0.4373], ["O", 0.3014, 0.6948, 0.4494], ["O", 0.2844, 0.9421, 0.3893], ["O", 0.0619, 0.4963, 0.7555], ["O", 0.0288, 0.8889, 0.4087], ["O", 0.6122, 0.4744, 0.8194], ["O", 0.5168, 0.9204, 0.7224], ["O", 0.0664, 0.0996, 0.764], ["Zr", 0.8803, 0.3635, 0.7205], ["Zr", 0.4133, 0.0765, 0.3363], ["O", 0.1886, 0.7944, 0.6463], ["O", 0.2309, 0.0153, 0.6179], ["Zr", 0.1492, 0.9256, 0.6847], ["Zr", 0.1572, 0.3244, 0.5184], ["O", 0.806, 0.9174, 0.4423], ["Zr", 0.3306, 0.3899, 0.6341], ["O", 0.4575, 0.9773, 0.2969], ["Zr", 0.1094, 0.6682, 0.717], ["Zr", 0.0027, 0.518, 0.3643], ["Zr", 0.8005, 0.6745, 0.6771], ["O", 0.481, 0.5056, 0.5905], ["O", 0.385, 0.4772, 0.379], ["O", 0.7694, 0.1901, 0.7432], ["O", 0.3255, 0.2295, 0.8337], ["O", 0.7288, 0.7841, 0.6902], ["O", 0.4861, 0.625, 0.5089], ["O", 0.5318, 0.6965, 0.4144], ["Zr", 0.716, 0.1824, 0.3652], ["O", 0.4551, 0.6692, 0.3167], ["Zr", 0.5519, 0.8722, 0.3099], ["Zr", 0.7183, 0.4292, 0.3144], ["O", 0.1476, 0.2524, 0.4428], ["Zr", 0.127, 0.6328, 0.4757], ["O", 0.3775, 0.5111, 0.6975], ["O", 0.7467, 0.6911, 0.3985], ["O", 0.4685, 0.0571, 0.4935], ["Zr", 0.3345, 0.3326, 0.4228], ["O", 0.9411, 0.6932, 0.4805], ["O", 0.9041, 0.3895, 0.5552], ["Zr", 0.0938, 0.9003, 0.4796], ["O", 0.013, 0.2987, 0.7079], ["O", 0.7095, 0.665, 0.503], ["Zr", 0.461, 0.7262, 0.7129], ["O", 0.6072, 0.4993, 0.3174], ["O", 0.7012, 0.0413, 0.33], ["O", 0.2435, 0.0421, 0.5271], ["O", 0.0091, 0.6658, 0.7881], ["Zr", 0.0933, 0.4996, 0.5912], ["O", 0.7067, 0.3059, 0.4407], ["O", 0.0249, 0.5178, 0.66], ["Hf", 0.5214, 0.2167, 0.4541], ["O", 0.5295, 0.0829, 0.3992], ["Zr", 0.8654, 0.1821, 0.5821], ["Hf", 0.8646, 0.8723, 0.3637], ["O", 0.8498, 0.3547, 0.3353], ["O", 0.9594, 0.2187, 0.5059], ["O", 0.1498, 0.482, 0.5115], ["O", 0.8206, 0.5084, 0.2518], ["Zr", 0.4108, 0.008, 0.7471], ["O", 0.4738, 0.2827, 0.5182], ["O", 0.5236, 0.6711, 0.7702], ["O", 0.5945, 0.2428, 0.3251], ["Hf", 0.6728, 0.0837, 0.6871], ["Zr", 0.7359, 0.8821, 0.6267], ["O", 0.0928, 0.6934, 0.4026], ["Zr", 0.8128, 0.554, 0.812], ["O", 0.9897, 0.7534, 0.6977], ["O", 0.5309, 0.7524, 0.6419], ["Hf", 0.7733, 0.4002, 0.6005], ["O", 0.397, 0.2675, 0.639], ["Hf", 0.1865, 0.4449, 0.7277], ["Hf", 0.5825, 0.6307, 0.3509], ["O", 0.6282, 0.8394, 0.5535], ["Zr", 0.242, 0.8576, 0.5744], ["H", 0.4849, 0.8834, 0.2207], ["H", 0.1926, 0.0089, 0.2724], ["H", 0.8015, 0.5587, 0.229], ["H", 0.9952, 0.6368, 0.2783], ["H", 0.2338, 0.3935, 0.8262], ["H", 0.8869, 0.6094, 0.9162], ["H", 0.6624, 0.381, 0.9085], ["H", 0.0478, 0.6387, 0.8136]]}, "definitions": "The barrier for holes is the channel's valence edge less the insulator's, and that for electrons is the insulator's conduction edge less the channel's. By our own rule, the glass's valence edge passes over one filled level for every 20 anions, which in oxides usually puts it 0.2 to 0.7 eV under the highest, and with nitrogen can put it further. Its conduction edge passes over up to as many empty levels that are spread over fewer than ten atoms.", "run_times": ["r²SCAN and HSE06 on the channel in our DFT code, 2 runs (3 to 12 atoms): 17 to 235 s each on 16 vCPUs (AMD EPYC, Intel Xeon).", "melt, quench and vibrations of the glass with PET-MAD, 6 runs (105 atoms): 776 to 2,480 s each on 4 vCPUs (AMD EPYC, Intel Xeon).", "r²SCAN relaxation of the glass in our DFT code, 6 runs (105 atoms): 126 to 591 s each on 16 vCPUs (AMD EPYC, Intel Xeon).", "levels of the glass in our DFT code, once with HSE06 and twice with dielectric-dependent PBE0, 6 runs (105 atoms): 230 to 538 s each on 16 vCPUs (AMD EPYC, Intel Xeon).", "melt and quench of the film with PET-MAD, 16 runs (147 atoms): 1,835 to 2,828 s each on 4 vCPUs (AMD EPYC).", "relaxation of the sheet on the film with PET-MAD and D3, 16 runs (183 atoms): 427 to 853 s each on 4 vCPUs (AMD EPYC).", "r²SCAN+rVV10 relaxation of the stack in our DFT code, 16 runs (183 atoms): 110 to 487 s each on 16 vCPUs (AMD EPYC, Intel Xeon)."]}